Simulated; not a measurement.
{"formula": "Tb5Zr3Ni16As12", "space_group": "P-62m", "property": "electric field gradients and quadrupole couplings", "method": {"name": "r²SCAN", "program": "our DFT code", "known_error": "In our tests on 74 crystals, 83 quadrupole couplings of various elements lay typically 10% from the measured ones, and within 25% four times in five, though small ones can be far off."}, "notes": ["The gradients are for atoms at rest. Vzz is the tensor's principal value of largest size. A coupling is the size of eQVzz/h, for the isotope's tabulated quadrupole moment Q (Stone, IAEA, INDC(NDS)-0833, 2021). A site's number counts its element's sites in the structure's order.", "The gradient at Ni1, Ni2, Ni3 and Ni4 is less sure than the known error says. In our repeats of gradients over 0.3 × 10²¹ V/m² that passed our other checks, our DFT code's and VASP's sizes differed by over a quarter at 17 of 48 sites of Ni and 12 of 44 of Ir, against 4% of all others.", "In our tests on five metals of lanthanides with 4f in the core, each relaxed in both codes, our DFT code's and VASP's gradients at atoms other than the lanthanide and Pt differed by up to a quarter, and small ones and their asymmetries by more.", "Any hyperfine field from the 4f moments of Tb is left out.", "The remaining notes are on the crystal's structure and ground state.", "Tb is calculated as trivalent, with its 4f electrons held in the core, so their moment and levels are left out. Its PAW file is pslibrary's, regenerated with an added f projector that was set by agreement with VASP."], "caution": "Some of these results are doubtful; see the notes after them.", "structure": {"cell": {"a": 12.675, "c": 3.919}, "sites": [["Tb", "2c", "1/3", "2/3", 0], ["Tb", "3g", 0.1861, 0, 0.5], ["Zr", "3f", 0.5677, 0, 0], ["Ni", "1a", 0, 0, 0], ["Ni", "3g", 0.7249, 0, 0.5], ["Ni", "6j", 0.185, 0.8079, 0], ["Ni", "6k", 0.1201, 0.4856, 0.5], ["As", "3f", 0.3587, 0, 0], ["As", "3f", 0.8218, 0, 0], ["As", "6k", 0.1735, 0.6965, 0.5]], "relaxed_in": "r²SCAN", "starting_structure": "a calculated one from the Materials Project"}, "values": {"sites": {"Tb1": {"Vzz_1e21_V_per_m2": null}, "Tb2": {"Vzz_1e21_V_per_m2": null}, "Zr": {"Vzz_1e21_V_per_m2": -4.25, "asymmetry": 0.4, "isotope": "91Zr", "quadrupole_coupling_size_MHz": 18.1, "highest_NQR_line_MHz": 5.27}, "Ni1": {"Vzz_1e21_V_per_m2": 0.88, "asymmetry": 0.0, "isotope": "61Ni", "quadrupole_coupling_size_MHz": 3.46, "highest_NQR_line_MHz": 1.73}, "Ni2": {"Vzz_1e21_V_per_m2": -1.7, "asymmetry": 0.66, "isotope": "61Ni", "quadrupole_coupling_size_MHz": 6.65, "highest_NQR_line_MHz": 3.56}, "Ni3": {"Vzz_1e21_V_per_m2": 1.47, "asymmetry": 0.72, "isotope": "61Ni", "quadrupole_coupling_size_MHz": 5.75, "highest_NQR_line_MHz": 3.11}, "Ni4": {"Vzz_1e21_V_per_m2": 1.4, "asymmetry": 0.96, "isotope": "61Ni", "quadrupole_coupling_size_MHz": 5.47, "highest_NQR_line_MHz": 3.13}, "As1": {"Vzz_1e21_V_per_m2": -9.21, "asymmetry": 0.61, "Vzz_axis": "at right angles to c", "isotope": "75As", "quadrupole_coupling_size_MHz": 69.3, "highest_NQR_line_MHz": 36.7}, "As2": {"Vzz_1e21_V_per_m2": 5.11, "asymmetry": 0.85, "Vzz_axis": "at right angles to c", "isotope": "75As", "quadrupole_coupling_size_MHz": 38.4, "highest_NQR_line_MHz": 21.4}, "As3": {"Vzz_1e21_V_per_m2": 4.02, "asymmetry": 0.09, "Vzz_axis": "at right angles to c", "isotope": "75As", "quadrupole_coupling_size_MHz": 30.2, "highest_NQR_line_MHz": 15.1}}}, "ground_state": {"method": "r²SCAN", "program": "our DFT code", "energy_above_hull_meV_per_atom": 0, "magnetic_order_without_4f_moments": "none"}, "notes_on_the_results": {"notes": ["In 10²¹ V/m², Vzz comes out as −0.72 (asymmetry 0.00) at Tb1 and −2.2 (asymmetry 0.92) at Tb2. That isn't given as a value, since the 4f electrons are frozen as a round shell, which leaves out their own gradient.", "By Löwdin's projections, As1's p orbital along the axis of Vzz holds 1.35 electrons, and the two across it 1.31 each on average; As2's p orbital along the axis of Vzz holds 1.29 electrons, and the two across it 1.33 each on average; As3's p orbital along the axis of Vzz holds 1.30 electrons, and the two across it 1.33 each on average. These counts move charge from anions to cations, so they compare only between sites with like neighbours, and to about 0.03 electron. In our tests an imbalance of under 0.2 electron followed the gradient poorly.", "At Zr, Ni1, Ni2, Ni3 and Ni4, a coarser mesh of k-points may change the gradient by up to a quarter, or by 0.04 × 10²¹ V/m² where it is small.", "Where the asymmetry is near 1, Vzz's sign and axis say little."]}, "run_times": {"this_property": ["Our DFT code, r²SCAN single point with electric field gradients, 2 runs (36 atoms): 54 s (176 k-points) and 4.2 min (208 k-points) on 16 vCPUs.", "Our DFT code, r²SCAN single point (36 atoms, 208 k-points): 4.1 min on 16 vCPUs (Intel Xeon).", "Together these used 2.4 vCPU-hours."]}}